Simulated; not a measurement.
{"formula": "NiFeSe2", "space_group": "P-4m2", "property": "electric field gradients and quadrupole couplings", "method": {"name": "r²SCAN+rVV10", "program": "our DFT code", "known_error": "In our tests on 74 crystals, none a known magnet or with a U, 83 quadrupole couplings lay typically 10% from the measured ones, but small ones can be far off, and in four salts with nearly degenerate d orbitals Fe's Mössbauer splittings were mostly 1.6 to 3 times too large."}, "notes": ["The gradients are for atoms at rest. Vzz is the tensor's principal value of largest size. A coupling is the size of eQVzz/h, for the isotope's tabulated quadrupole moment Q (Stone, IAEA, INDC(NDS)-0833, 2021).", "The gradient at Ni is less sure than the known error says. In our repeats of gradients over 0.3 × 10²¹ V/m² that passed our other checks, our DFT code's and VASP's sizes differed by over a quarter at 17 of 48 sites of Ni and 12 of 44 of Ir, against 4% of all others.", "The remaining notes are on the crystal's structure and ground state.", "Without a U, r²SCAN+rVV10 can turn an insulating sulfide or selenide with moments into a metal, as r²SCAN did GaV₄S₈ in our tests, though most such metals had no gap in HSE06 either.", "r²SCAN+rVV10 can give a metal moments that are too large, or that the real one lacks, and can choose the wrong order."], "caution": "Some of these results are doubtful; see the notes after them.", "values": {"sites": {"Ni": {"Vzz_1e21_V_per_m2": -4.04, "asymmetry": 0.59, "Vzz_axis": "at right angles to c (towards a neighbouring Fe)", "isotope": "61Ni", "quadrupole_coupling_size_MHz": 15.8, "highest_NQR_line_MHz": 8.35}, "Fe": {"Vzz_1e21_V_per_m2": 1.21, "asymmetry": 0.0}, "Se": {"Vzz_1e21_V_per_m2": 8.73, "asymmetry": 0.65}}}, "structure": {"cell": {"a": 3.73, "c": 5.526}, "sites": [["Ni", "1a", 0, 0, 0], ["Fe", "1b", 0.5, 0.5, 0], ["Se", "2g", 0, 0.5, 0.2671]], "relaxed_in": "r²SCAN+rVV10", "starting_structure": "a calculated one from the Alexandria database"}, "ground_state": {"method": "r²SCAN+rVV10", "program": "our DFT code", "energy_above_hull_meV_per_atom": 31, "magnetic_order": "antiferromagnetic"}, "notes_on_the_results": {"notes": ["By Löwdin's projections, Ni's d orbitals hold 8.84 electrons, and dxy + dx²−y² − (dxz + dyz)/2 − dz² is −0.10, with z along the axis of Vzz. These counts move charge from anions to cations, so they compare only between sites with like neighbours, and to about 0.03 electron. A positive imbalance makes Vzz more positive, but uneven p orbitals, which aren't counted, often outweigh it.", "At Fe and Se, a coarser mesh of k-points may change the gradient by up to a quarter, or by 0.04 × 10²¹ V/m² where it is small.", "The gradients are those of the magnetic state, whose order, uneven filling of the orbitals or slight distortion can give a site a gradient or an asymmetry that the structure's symmetry forbids. Where it makes a site's atoms differ, the largest is given. Vzz runs from +0.09 to +1.21 at Fe. An NQR line leaves out the hyperfine field of that order, which would split it.", "The remaining notes are on the crystal's structure and ground state.", "The crystal's relaxation began in space group Pm with 4 atoms in the primitive cell, and ended within 0.03 Å of the higher symmetry of space group P-4m2.", "In its magnetic order, a distortion shifts atoms by up to 0.02 Å, which is averaged out in the structure that is given."]}, "run_times": {"this_property": ["Our DFT code, r²SCAN+rVV10 single point with electric field gradients, 2 runs (16 atoms, spin-polarised): 2.4 min (300 k-points) and 3.9 min (576 k-points) on 16 vCPUs (AMD EPYC).", "Our DFT code, r²SCAN+rVV10 single point (16 atoms, 864 k-points, spin-polarised): 7.0 min on 16 vCPUs (AMD EPYC).", "Together these used 3.5 vCPU-hours."]}}